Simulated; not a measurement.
{"formula": "AcBeThN3", "space_group": "P2_1/m", "property": "relaxed structure and formation energy", "method": {"name": "r²SCAN", "program": "our DFT code", "known_error": "On compounds other than oxides and halides in our tests, it missed measured formation enthalpies by 0.06 eV per atom and volumes by 1.6% on average."}, "notes": ["A learned potential took the relaxation's first steps, and DFT finished it. No distortion of lower symmetry was looked for, except any that an order of spins or orbitals brings, so the crystal may be unstable against one.", "The values with spin–orbit coupling rest on a further run, with no atom moved. All the others leave it out. In our tests on ThN and ThTe, the coupling raised the formation energy by 0.01 eV per atom in our DFT code, but by 0.06 and 0.03 in VASP.", "The hull is built from a list of measured and predicted phases of these elements, in the same method. Most of those were relaxed by a learned potential and then loosely by DFT, which in a few left the potential's cell as it was.", "In our tests the cohesive energies of Th to Cm missed by up to 1 eV per atom.", "A label such as N1 counts that element's sites, in the structure's order.", "The formation energy is relative to hcp Be, fcc Ac, fcc Th and N₂ molecules.", "Our list of phases has no other structure of this formula, so none was compared.", "With spin–orbit coupling a gap in r²SCAN is usually too narrow, so it needn't be nearer the real one than the gap without."], "values": {"formation_energy_eV_per_atom": -1.468, "energy_above_hull_meV_per_atom": 17, "cohesive_energy_eV_per_atom": 6.07, "band_gap_eV": 0.96, "gap_is_direct": false, "least_direct_gap_eV": 1.19, "density_g_per_cm3": 8.8, "volume_Å3_per_atom": 16.05, "magnetic_order": "none", "formation_energy_with_spin_orbit_eV_per_atom": -1.468, "band_gap_with_spin_orbit_eV": 0.82, "least_direct_gap_with_spin_orbit_eV": 1.19, "dimensions_of_bonding": 3, "is_polar": false, "nearest_neighbours_Å": {"Be–N": 1.66, "Th–N": 2.4, "Ac–N": 2.65}, "neighbours": {"Be": "4 N (1 at 1.66, 1 at 1.69 and 2 at 2.05 Å, the nearest two 123° apart) [BeN₄, with angles of 99, 107, 121 and 123°]", "Ac": "7 N at 2.65 to 2.89 Å, 3 Be (2 at 3.01 and 1 at 3.03 Å), 4 Ac (2 at 3.57 and 2 at 4.12 Å) and 4 Th (1 at 3.74, 2 at 3.87 and 1 at 3.95 Å) [1 more N at 3.41 Å]", "Th": "6 N (1 at 2.40, 1 at 2.42 and 4 at 2.49 Å), 2 Be at 2.96 Å, 4 Th (2 at 3.57 and 2 at 3.73 Å) and 4 Ac (1 at 3.74, 2 at 3.87 and 1 at 3.95 Å) [ThN₆ octahedron, angles 76 to 115°; 1 more Be at 3.89 Å]", "N1": "1 Be at 1.69 Å, 2 Th at 2.49 Å and 3 Ac (1 at 2.65 and 2 at 2.89 Å)", "N2": "3 Th (1 at 2.42 and 2 at 2.49 Å) and 2 Ac at 2.73 Å", "N3": "3 Be (1 at 1.66 and 2 at 2.05 Å), 1 Th at 2.40 Å and 2 Ac at 2.77 Å"}, "shortest_distances_of_other_pairs_Å": {"Be–Be": 2.42}, "lowest_mixture_of_other_formulas": [{"formula": "Th3N4", "space_group": "R-3m", "share_of_atoms": 0.389, "formation_energy_eV_per_atom": -1.84, "structure_is_from": "the Materials Project"}, {"formula": "AcN", "space_group": "P6_3mc", "share_of_atoms": 0.333, "formation_energy_eV_per_atom": -1.291, "structure_is_from": "the Materials Project"}, {"formula": "Be3N2", "space_group": "Ia-3", "share_of_atoms": 0.278, "formation_energy_eV_per_atom": -1.219, "structure_is_from": "the Materials Project"}], "energy_above_that_mixture_meV_per_atom": 17}, "structure": {"cell": {"a": 7.162, "b": 3.568, "c": 7.674, "beta": 100.86}, "sites": [["Be", "2e", 0.1041, 0.25, 0.0655], ["Ac", "2e", 0.7188, 0.25, 0.1737], ["Th", "2e", 0.6913, 0.25, 0.6549], ["N", "2e", 0.343, 0.25, 0.1273], ["N", "2e", 0.3481, 0.25, 0.5755], ["N", "2e", 0.9923, 0.25, 0.855]], "relaxed_in": "r²SCAN", "before_relaxation": {"source": "a calculated one from the Alexandria database", "space_group": "P2_1/m", "cell": {"a": 7.168, "b": 3.572, "c": 7.676, "beta": 100.63}, "sites": [["Be", "2e", 0.104, 0.25, 0.067], ["Ac", "2e", 0.7187, 0.25, 0.1728], ["Th", "2e", 0.691, 0.25, 0.6547], ["N", "2e", 0.344, 0.25, 0.1278], ["N", "2e", 0.3482, 0.25, 0.5758], ["N", "2e", 0.9923, 0.25, 0.8549]]}}, "notes_on_the_results": {"notes": ["Through its 4 N, Be shares edges with 2 Be, 3 Ac and 2 Th, and corners with 2 Be (Be–N–Be 121°), 3 Ac and 1 Th. Through its 7 N, Ac shares faces with 2 Ac, edges with 3 Be, 2 Ac and 4 Th, and corners with 3 Be and 6 Th. Through its 6 N, Th shares edges with 2 Be, 4 Ac and 4 Th, and corners with 1 Be and 6 Ac.", "Actinium and thorium have no stable isotopes, so this crystal is radioactive.", "No moments survive from a start with parallel spins.", "The band gap is indirect, from the zone-boundary point k = (0.5, 0.5, 0) to Γ. The least direct gap lies at Γ. Here k is in the reciprocal axes of the conventional cell.", "At its size, the gap in r²SCAN is typically 20 to 40% too narrow, by our tests, and can be under half the real one."]}, "run_times": {"relaxation_and_ground_state": ["The learned potential PET-MAD, first guess at the structure, which DFT may not use (12 atoms): 12 s on 4 vCPUs (AMD EPYC).", "Our DFT code, r²SCAN single point, 3 runs (12 atoms): from 24 s (72 k-points) to 52 s (210 k-points) on 4 vCPUs (Intel Xeon), summing to 1.9 min.", "Our DFT code, r²SCAN relaxation (12 atoms, 96 k-points, 10 steps): 86 s on 16 vCPUs (Intel Xeon).", "Our DFT code, r²SCAN single point with band energies (12 atoms, 120 k-points, bands at 184 k-points): 12 s on 16 vCPUs (AMD EPYC).", "Our DFT code, r²SCAN single point with band energies (12 atoms, 120 k-points, bands at 10 k-points): 36 s on 4 vCPUs (Intel Xeon).", "Our DFT code, r²SCAN+SOC single point with band energies, 2 runs (12 atoms, 72 k-points): 44 s (bands at 13 k-points) and 4.0 min (with a search for the band edges over many further k-points) on 16 vCPUs (Intel Xeon).", "Together these used 1.9 vCPU-hours."]}}